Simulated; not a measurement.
{"material": "amorphous Hf₄₁Al₃₄Si₂₅ oxide", "family": "amorphous high-κ oxides", "design": {"base": "Hf", "second": "Al", "second_percent": 34, "third": "Si", "third_percent": 25, "fourth": null, "fourth_percent": 0, "nitrogen": 0}, "nominal_atomic_percent": {"Al": 12.01, "Hf": 14.49, "O": 64.66, "Si": 8.83}, "method": "One cell of this glass, which learned potentials quenched from the melt and DFT then relaxed. One cell's values scatter about the glass's. Springs kept the hot anions from pairing. So fast a quench leaves more disorder than a real glass has, and the composition may really crystallise or unmix. VASP then calculated the cells in r²SCAN+rVV10 at one k-point, without spin. A cell counts as relaxed if no force is over 0.15 eV/Å. A learned potential proposes how the ions follow a strain or a field, and directions in which it slides are pinned. That can leave one cell's modulus a fifth too high. The moduli are Voigt's averages, an upper bound. Neighbours are counted within 1.32 times the cation's usual distance to its three nearest anions, and their means are over the cations. The mean bond length averages each kind of bond's median. The formation energy is from the elements' crystals and molecules, whose runs had their own cutoff and k-meshes, with no correction. The electrons' responses are plain r²SCAN's. The spectrum is of independent electrons on a finer mesh, with the empty bands raised by HSE06's shift. Tauc's line is fitted where α is 30,000 to 200,000 per cm, and no gap is given where it ends well below the cells' lowest transitions. The index is at 633 nm, from ε∞ in a finite field, with that spectrum's dispersion.", "check_against_measurements": {"summary": "Against measurements on dense films and bulk glasses of oxides and oxynitrides, this method's mean error, and its root-mean-square error in a change, were: density 1% low and 5% (45 cases); Young's modulus 18% low and 21% (29 cases); index 1% high and 3% (34 cases); dielectric constant κ 3% low and 37% (76 cases); Tauc gap 13% low and 23% (31 cases, and 1 with no value). Over amorphous materials of all sorts, they were 1% high and 2% for 50 bond lengths, and 1% high and 13% for 53 coordination numbers. No formation energy or thermal conductivity was compared.", "properties": {"density": {"bar": "met", "least_change_taken_as_resolved": "12%"}, "Young's modulus": {"bar": "missed, with an error in a change of 21% (23% among films), against a bar of 11% and 64% for predicting no change", "least_change_taken_as_resolved": "26%"}, "refractive index": {"bar": "missed, with an error in a change of 4.1% among films, against a bar of 3.5% and 19% for predicting no change", "least_change_taken_as_resolved": "7%"}, "dielectric constant κ": {"bar": "missed, with an error in a change of 37% (45% among films), against a bar of 15% and 90% for predicting no change", "least_change_taken_as_resolved": "57%"}, "Tauc gap": {"bar": "missed, with an error in a change of 23%, against a bar of 9% and 39% for predicting no change", "least_change_taken_as_resolved": "26%"}, "mean bond length": {"bar": "missed, with an error in a change of 2.7% among films, against a bar of 2% and 22% for predicting no change", "least_change_taken_as_resolved": "4%"}, "mean coordination number": {"bar": "missed, with an error in a change of 13% (15% among films), against a bar of 10% and 69% for predicting no change", "least_change_taken_as_resolved": "17%"}}}, "atoms_in_the_cell": {"Al": 12, "Hf": 15, "O": 64, "Si": 8}, "density_g_per_cm3": 6.043, "youngs_modulus_gpa": 150.154, "mean_coordination": 5.371, "mean_bond_length_angstrom": 1.937, "formation_energy_ev_per_atom": -3.367, "bulk_modulus_gpa": 107.186, "shear_modulus_gpa": 59.278, "failures": [], "structure_from_the_learned_potential": {"cubic_cell_side_angstrom": 10.54, "positions_angstrom": {"Al": [[9.607, 6.453, 3.823], [8.505, 1.426, 5.512], [5.979, 8.142, 8.013], [9.437, 2.725, 8.901], [6.801, 2.677, 8.03], [8.434, 2.186, 2.661], [6.068, 6.099, 9.951], [7.887, 5.16, 1.129], [4.012, 0.483, 0.254], [2.82, 5.268, 9.803], [0.138, 7.269, 6.64], [1.551, 2.251, 10.082]], "Hf": [[5.615, 0.298, 5.31], [3.567, 9.386, 3.051], [4.338, 6.058, 3.83], [0.046, 3.872, 1.541], [1.137, 0.864, 2.423], [8.166, 8.97, 5.681], [0.033, 0.095, 7.473], [8.332, 5.715, 7.116], [1.114, 9.371, 10.249], [6.215, 3.506, 5.187], [3.629, 3.0, 2.851], [3.669, 2.579, 7.886], [7.9, 10.444, 10.008], [3.09, 9.661, 6.883], [1.609, 6.835, 1.952]], "O": [[1.776, 9.966, 3.914], [5.178, 7.614, 9.658], [7.576, 0.115, 4.638], [4.209, 8.0, 7.383], [8.267, 7.879, 4.02], [1.87, 2.804, 1.423], [5.331, 3.527, 7.089], [7.716, 0.854, 1.756], [2.946, 7.435, 3.36], [2.897, 5.883, 8.205], [0.219, 7.596, 0.146], [5.871, 7.202, 3.454], [9.213, 5.49, 0.022], [7.187, 5.181, 5.675], [8.365, 3.794, 7.932], [10.473, 6.188, 8.29], [3.001, 4.95, 2.657], [1.91, 7.522, 6.398], [5.463, 2.5, 9.271], [8.297, 6.08, 2.638], [3.073, 1.318, 9.545], [10.421, 3.102, 10.257], [4.603, 8.541, 1.552], [10.199, 2.218, 2.657], [4.835, 2.816, 1.233], [3.966, 5.912, 5.741], [4.347, 0.652, 7.132], [0.286, 7.727, 3.379], [6.898, 9.388, 8.869], [3.99, 9.574, 5.083], [4.584, 4.962, 10.143], [1.185, 5.34, 0.165], [6.802, 6.463, 8.304], [6.333, 8.969, 6.381], [6.715, 6.53, 1.028], [1.457, 9.349, 8.212], [0.908, 0.68, 0.405], [10.44, 8.999, 5.582], [1.709, 0.502, 6.268], [1.987, 2.123, 4.005], [7.356, 8.886, 1.783], [6.953, 1.841, 6.436], [6.837, 4.354, 10.393], [2.318, 2.952, 6.449], [10.302, 1.883, 5.628], [7.896, 2.643, 4.27], [0.248, 5.455, 2.748], [3.306, 0.668, 1.955], [3.343, 9.45, 10.044], [9.914, 6.031, 5.555], [5.761, 0.117, 0.525], [2.511, 3.588, 9.265], [10.052, 10.282, 3.13], [5.518, 10.281, 3.229], [5.228, 4.25, 3.596], [8.765, 0.12, 6.794], [0.317, 1.805, 8.343], [8.496, 3.648, 1.735], [4.831, 1.991, 4.504], [1.823, 8.948, 1.599], [9.748, 9.933, 9.411], [8.917, 7.724, 7.11], [7.983, 1.684, 9.134], [2.995, 6.888, 0.29]], "Si": [[5.405, 3.571, 10.489], [6.513, 10.283, 1.961], [3.238, 6.714, 6.929], [10.488, 6.182, 9.913], [4.049, 8.117, 0.135], [7.23, 7.396, 2.589], [0.33, 9.22, 3.999], [1.409, 1.981, 5.541]]}}, "structure_relaxed_by_dft": {"cubic_cell_side_angstrom": 10.531, "positions_angstrom": {"Al": [[9.6, 6.448, 3.815], [8.495, 1.424, 5.512], [5.967, 8.127, 8.0], [9.433, 2.715, 8.886], [6.795, 2.679, 8.023], [8.436, 2.176, 2.66], [6.064, 6.088, 9.933], [7.883, 5.151, 1.127], [4.002, 0.487, 0.254], [2.817, 5.263, 9.802], [0.14, 7.259, 6.647], [1.54, 2.245, 10.052]], "Hf": [[5.61, 0.306, 5.312], [3.57, 9.379, 3.062], [4.331, 6.048, 3.822], [0.047, 3.871, 1.538], [1.141, 0.857, 2.41], [8.158, 8.966, 5.677], [0.019, 0.077, 7.473], [8.333, 5.708, 7.101], [1.115, 9.353, 10.24], [6.207, 3.508, 5.175], [3.617, 2.992, 2.846], [3.671, 2.582, 7.874], [7.88, 10.43, 10.007], [3.095, 9.671, 6.903], [1.617, 6.822, 1.969]], "O": [[1.778, 9.956, 3.912], [5.169, 7.599, 9.643], [7.575, 0.112, 4.633], [4.206, 7.992, 7.371], [8.263, 7.882, 4.001], [1.872, 2.795, 1.421], [5.33, 3.535, 7.084], [7.707, 0.859, 1.741], [2.955, 7.438, 3.366], [2.884, 5.895, 8.209], [0.223, 7.582, 0.151], [5.86, 7.201, 3.44], [9.217, 5.472, 0.032], [7.177, 5.187, 5.659], [8.365, 3.789, 7.914], [10.466, 6.177, 8.281], [2.994, 4.957, 2.638], [1.903, 7.512, 6.382], [5.458, 2.492, 9.258], [8.291, 6.074, 2.631], [3.074, 1.318, 9.525], [10.408, 3.096, 10.246], [4.605, 8.549, 1.548], [10.196, 2.212, 2.649], [4.832, 2.803, 1.234], [3.965, 5.902, 5.738], [4.359, 0.667, 7.138], [0.294, 7.721, 3.382], [6.88, 9.377, 8.861], [3.981, 9.582, 5.096], [4.578, 4.954, 10.144], [1.191, 5.327, 0.171], [6.792, 6.452, 8.283], [6.323, 8.96, 6.376], [6.711, 6.528, 1.02], [1.448, 9.319, 8.205], [0.92, 0.681, 0.393], [10.426, 8.999, 5.589], [1.709, 0.499, 6.272], [1.984, 2.111, 4.001], [7.352, 8.883, 1.763], [6.94, 1.844, 6.426], [6.835, 4.347, 10.377], [2.307, 2.957, 6.446], [10.285, 1.873, 5.63], [7.886, 2.638, 4.266], [0.248, 5.447, 2.757], [3.31, 0.671, 1.955], [3.336, 9.442, 10.026], [9.896, 6.033, 5.55], [5.75, 0.128, 0.516], [2.509, 3.588, 9.257], [10.038, 10.278, 3.131], [5.517, 10.281, 3.231], [5.219, 4.245, 3.578], [8.738, 0.121, 6.797], [0.334, 1.792, 8.343], [8.486, 3.641, 1.739], [4.815, 1.996, 4.505], [1.829, 8.954, 1.601], [9.735, 9.924, 9.414], [8.909, 7.724, 7.118], [7.975, 1.681, 9.121], [2.987, 6.883, 0.3]], "Si": [[5.401, 3.56, 10.48], [6.5, 10.276, 1.956], [3.229, 6.71, 6.921], [10.486, 6.17, 9.905], [4.047, 8.11, 0.134], [7.227, 7.393, 2.577], [0.33, 9.215, 4.004], [1.402, 1.976, 5.54]]}}, "run_times": ["melt and quench on the learned potential PET-MAD-S 1.6 (with VASP's single points, to correct its pressure), 6 runs (99 to 102 atoms): 3,502 to 6,251 s each on 4 vCPUs (AMD EPYC, Intel Xeon).", "r²SCAN+rVV10 relaxation in VASP, 6 runs (99 to 102 atoms): 210 to 497 s each on 16 vCPUs (AMD EPYC, Intel Xeon).", "r²SCAN response to a field in VASP, 4 runs (99 to 102 atoms): 701 to 1,270 s each on 16 vCPUs (AMD EPYC, Intel Xeon).", "r²SCAN+rVV10 force constants in VASP, 4 runs (99 to 102 atoms): 442 to 720 s each on 16 vCPUs (AMD EPYC, Intel Xeon).", "r²SCAN+rVV10 elastic constants in VASP, 6 runs (99 to 102 atoms): 431 to 1,084 s each on 16 vCPUs (AMD EPYC, Intel Xeon).", "HSE06 levels in VASP, 4 runs (99 to 102 atoms): 83 to 154 s each on 16 vCPUs (AMD EPYC, Intel Xeon).", "r²SCAN optical spectrum in VASP, 4 runs (99 to 102 atoms): 572 to 637 s each on 16 vCPUs (AMD EPYC).", "r²SCAN response to a field in VASP (again, by damped steps, as the Born charges had missed their sum rule) (99 atoms): 1,523 s on 16 vCPUs (AMD EPYC)."]}